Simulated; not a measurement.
{"formula": "SrMg(CO3)2", "space_group": "R-3", "property": "band gap under pressure", "method": {"name": "r²SCAN, from cells of slightly less and more volume with the shape and atoms relaxed, at 0 K", "program": "dft", "known_error": "In our tests of r²SCAN on nine mostly stiff crystals without moments, the gap's dE/d ln V was on average 1.0 eV from the measured one and its dE/dP 7 meV per GPa, though a soft crystal's error per GPa can be many times that."}, "notes": ["The remaining notes are on the crystal's structure and ground state.", "The gap in r²SCAN is typically 20 to 30% too narrow, by our tests."], "caution": "Some of these results are doubtful; see the notes after them.", "structure": {"cell": {"a": 4.912, "c": 16.458}, "sites": [["Sr", "3a", 0, 0, 0], ["Mg", "3b", 0, 0, 0.5], ["C", "6c", 0, 0, 0.2397], ["O", "18f", 0.0469, 0.4406, 0.908]], "relaxed_in": "r²SCAN", "starting_structure": "a calculated one, made by putting other elements into a structure from the Materials Project or the Crystallography Open Database and relaxing it with the learned potential PET-OMat"}, "values": {"gap_slope_with_pressure_meV_per_GPa": 7.9, "gap_slope_with_log_volume_eV": -0.66, "least_direct_gap_slope_with_log_volume_eV": null, "hydrostatic_bulk_modulus_GPa": 83.6}, "ground_state": {"method": "r²SCAN", "program": "dft", "energy_above_hull_meV_per_atom": 10, "band_gap_eV": 5.73, "magnetic_order": "none"}, "notes_on_the_results": {"notes": ["With 2% less and more volume (steps of 0.02 in ln V), and the shape and atoms relaxed, the pressure changes by +1.74 and −1.61 GPa, which is a bulk modulus of 83.6 GPa. Each 1% of volume changes a by 0.17% and c by 0.65%.", "The r²SCAN gap changes by +10 meV when squeezed and by −16 meV when stretched, so dE/d ln V is −0.66 eV and dE/dP is 7.9 meV per GPa. The two sides differ, so that slope is rough.", "The least direct gap changes by −6 meV when squeezed and by −3 meV when stretched. Those make no single slope. The squeezed side alone gives a dE/d ln V of 0.30 eV and the stretched side −0.14, and neither counts as a result.", "A slope of under 1 eV in the volume is within the method's error, so even its sign is unsure."]}, "run_times": {"this_property": ["r²SCAN relaxation in a fixed cell, 5 runs (10 atoms, 432 k-points): from 6 s (2 steps) to 12 s (4 steps) on 16 vCPUs (AMD EPYC), summing to 44 s.", "r²SCAN single point with band energies, 3 runs (10 atoms, bands at 51 k-points): from 8 s (98 k-points) to 9 s (81 k-points) on 4 vCPUs (AMD EPYC), summing to 25 s.", "Together these used 13 vCPU-minutes."]}}